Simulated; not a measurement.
{"formula": "SrIrIn3Ga", "space_group": "Pmma", "property": "relaxed structure and formation energy", "method": {"name": "r²SCAN", "program": "dft", "known_error": "On alloys and other crystals with few anions or none in our tests, it missed measured formation enthalpies by 0.05 eV per atom and volumes by 1.5% on average. Its competing phases and elements may have used any of our builds. Put on one zero, their energies agreed within 0.13 meV per atom in nine of ten, but about one magnetic run in fifty ended in another state."}, "notes": ["A learned potential took the relaxation's first steps, and DFT finished it. No distortion of lower symmetry was looked for, except any that an order of spins or orbitals brings, so the crystal may be unstable against one.", "The values with spin–orbit coupling rest on a further run, with no atom moved. All the others leave it out.", "The hull is built from a list of measured and predicted phases of these elements, in the same method. Most of those were relaxed by a learned potential and then loosely by DFT, which in a few left the potential's cell as it was.", "In our tests the cohesive energies of 22 transition metals missed by 0.4 eV per atom on average, and a compound carries its elements' errors in proportion.", "The states at the Fermi level are averaged over about 0.1 eV.", "A label such as In1 counts that element's sites, in the structure's order.", "The formation energy is relative to fcc Sr (ferromagnetic in r²SCAN, unlike the real metal; the moments lower that metal by about 8 meV per Sr atom), fcc Ir, tetragonal In and α-Ga.", "Our list of phases has no other structure of this formula, so none was compared."], "values": {"formation_energy_eV_per_atom": -0.541, "energy_above_hull_meV_per_atom": 0, "cohesive_energy_eV_per_atom": 3.7, "band_gap_eV": 0.0, "states_at_fermi_level_per_eV_per_atom": 0.29, "unenhanced_sommerfeld_coefficient_mJ_per_K2_per_mol_of_atoms": 0.68, "density_g_per_cm3": 8.41, "volume_Å3_per_atom": 22.84, "magnetic_order": "none", "formation_energy_with_spin_orbit_eV_per_atom": -0.539, "band_gap_with_spin_orbit_eV": 0.0, "states_at_fermi_level_with_spin_orbit_per_eV_per_atom": 0.29, "dimensions_of_bonding": 3, "is_polar": false, "nearest_neighbours_Å": {"Ir–Ga": 2.42, "Ir–In": 2.84, "Sr–Ir": 3.29}, "neighbours": {"Sr": "1 Ir at 3.29 Å, 10 In (2 at 3.32, 4 at 3.47 and 4 at 3.53 Å) and 2 Ga at 3.65 Å", "Ir": "2 Ga at 2.42 Å (116° apart), 6 In (2 at 2.84 and 4 at 2.86 Å) and 1 Sr at 3.29 Å", "In1": "2 Ir at 2.84 Å, 4 Ga at 3.05 Å, 4 In (2 at 3.12 and 2 at 3.20 Å) and 2 Sr at 3.32 Å [distorted cuboctahedron]", "In2": "2 Ir at 2.86 Å, 4 In at 3.08 to 3.21 Å, 2 Ga at 3.20 Å and 4 Sr (2 at 3.47 and 2 at 3.53 Å)", "Ga": "2 Ir at 2.42 Å (180° apart), 8 In (4 at 3.05 and 4 at 3.20 Å) and 2 Sr at 3.65 Å"}, "lowest_mixture_of_other_formulas": [{"formula": "SrIn2", "space_group": "P6_3/mmc", "share_of_atoms": 0.35, "formation_energy_eV_per_atom": -0.621, "structure_is_from": "the Materials Project"}, {"formula": "Ir3Ga5", "space_group": "P-4n2", "share_of_atoms": 0.267, "formation_energy_eV_per_atom": -0.517, "structure_is_from": "the Materials Project"}, {"formula": "SrIrIn4", "space_group": "Pmma", "share_of_atoms": 0.2, "formation_energy_eV_per_atom": -0.48, "structure_is_from": "the Materials Project"}, {"formula": "SrIr2In8", "space_group": "Pbam", "share_of_atoms": 0.183, "formation_energy_eV_per_atom": -0.379, "structure_is_from": "the Materials Project"}], "energy_above_that_mixture_meV_per_atom": -21}, "structure": {"cell": {"a": 8.246, "b": 4.381, "c": 7.586}, "sites": [["Sr", "2e", 0.25, 0, 0.3976], ["Ir", "2e", 0.25, 0, 0.8317], ["In", "2f", 0.25, 0.5, 0.0691], ["In", "4j", 0.0632, 0.5, 0.6998], ["Ga", "2a", 0, 0, 0]], "relaxed_in": "r²SCAN", "before_relaxation": {"source": "a calculated one from the Open Quantum Materials Database", "space_group": "Pmma", "cell": {"a": 8.324, "b": 4.428, "c": 7.616}, "sites": [["Sr", "2e", 0.25, 0, 0.3928], ["Ir", "2e", 0.25, 0, 0.8273], ["In", "2f", 0.25, 0.5, 0.0659], ["In", "4j", 0.0628, 0.5, 0.6963], ["Ga", "2a", 0, 0, 0]]}}, "notes_on_the_results": {"notes": ["The relaxed crystal is itself among the listed phases, one from OQMD.", "No lower state came from starting with parallel or opposed spins."]}, "run_times": {"relaxation_and_ground_state": ["The learned potential PET-MAD, first guess at the structure, which DFT may not use (12 atoms): 15 s on 4 vCPUs (AMD EPYC).", "r²SCAN single point, 5 runs (12 atoms): from 13 s (128 k-points, light settings) to 28 s (128 k-points, spin-polarised, light settings) on 4 vCPUs (AMD EPYC), summing to 97 s.", "r²SCAN single point, 5 runs: from 11 s (12 atoms, 320 k-points) to 18 s (24 atoms, 64 k-points, spin-polarised, light settings) on 16 vCPUs (AMD EPYC), summing to 71 s.", "r²SCAN relaxation, 2 runs (12 atoms): 16 s (144 k-points, 6 steps) and 21 s (320 k-points, 5 steps) on 16 vCPUs (AMD EPYC).", "r²SCAN single point with band energies (12 atoms, 168 k-points, bands at 170 k-points): 16 s on 16 vCPUs (AMD EPYC).", "r²SCAN single point with density of states (12 atoms, 72 k-points, 576-point k-mesh for the density of states): 15 s on 16 vCPUs (AMD EPYC).", "r²SCAN+SOC single point with density of states (12 atoms, 72 k-points, 576-point k-mesh for the density of states): 41 s on 16 vCPUs (AMD EPYC).", "Together these used 55 vCPU-minutes."]}}